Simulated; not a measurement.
{"formula": "WS2", "space_group": "P6_3/mmc", "property": "point defect", "of": {"defect": "As on W's site"}, "method": {"name": "HSE06 supercell at one k-point, with the atoms relaxed from where r²SCAN+rVV10 left them after a search in PBEsol, and corrected for its size, with r²SCAN+rVV10's changes of energy in a larger supercell of 114 atoms", "program": "VASP 6.6.1, with our DFT code for the band gap and the permittivities, our DFT code for the step to the valence-band top and the gap's change on relaxing, and pydefect 0.10.1 for the correction", "known_error": "This sort of defect wasn't checked systematically, but donors' levels deeper than 0.1 eV were 0.3 eV from measured ones on average, and anion vacancies' 0.5 eV; those tests had no larger supercell and no relaxation in the hybrid. This method failed a later check on impurities of many sorts, though it would have passed without the cases in Ge. It missed 11 of 52 measured levels, and we allowed at most a fifth. With each missed one put at a band edge, it was off by 17% of the gap on average, and a guess of mid-gap by 24%. That leaves out 54 more, which it hadn't settled or hadn't been run for. Of the 33 in hosts other than Ge it missed 2, and was off by 9%, against that guess's 24%. Any check of this hybrid's levels against measurement, here or in the notes, used r²SCAN's step from the supercell's highest filled level to the valence-band top. None was repeated with the hybrid's own step, which is used here. That step is calculated in our DFT code, and is taken to be the same in VASP."}, "notes": ["Charges from +1 to −3 were calculated, in a supercell of 54 atoms whose images lie 9.5 Å apart. There, at one mean-value k-point, away from Γ, VASP relaxed 21 defect structures with PBEsol, and then, with r²SCAN+rVV10, the best at each charge that the defect held. A relaxation stops, often at its first step in the second functional, once it is predicted to gain under 4 meV more in the first or 8 meV in the second, and that gain is counted. One that runs out of steps may have up to 50 meV left. The size correction (after Kumagai and Oba) uses a static permittivity of 5.4 to 13.3 by axis.", "Only the nearest neighbours are listed, so longer bonds may be left out.", "The remaining notes are on the crystal's structure and ground state.", "The gap in r²SCAN+rVV10 is typically 20 to 30% too narrow, by our tests."], "caution": "Some of these results are doubtful; see the notes after them.", "structure": {"cell": {"a": 3.17, "c": 12.492}, "sites": [["W", "2c", "1/3", "2/3", 0.25], ["S", "4f", "1/3", "2/3", 0.6249]], "relaxed_in": "r²SCAN+rVV10", "starting_structure": "a measured one from the Crystallography Open Database"}, "values": {"host_band_gap_eV": 1.55, "stable_charges": [0, -1], "further_charges_may_be_stable": true, "transition_levels": [{"charges": "0/-1", "above_valence_band_eV": 0.31, "below_conduction_band_eV": 1.24}], "capture_of_a_carrier": {"charge_before": 0, "captures": "electron", "zero_phonon_line_eV": 1.24, "relaxation_energy_eV": 0.03, "mean_phonon_energy_meV": null, "huang_rhys_factor": null, "classical_barrier_to_nonradiative_capture_eV": null, "emission_peak_if_radiative_eV": 1.2, "emission_width_at_300_K_eV": 0.09}}, "ground_state": {"method": "r²SCAN+rVV10", "program": "our DFT code", "energy_above_hull_meV_per_atom": 0, "magnetic_order": "none"}, "notes_on_the_results": {"notes": ["VASP then relaxed the perfect cell and five of the defect's structures in HSE06, on the same lattice but without dispersion forces. The perfect cell's atoms moved by up to 0.02 Å, which gained 0.13 eV, and the defect's structures were given the same moves beforehand. The valence-band top is the perfect cell's highest level, moved by HSE06's own step from its k-point to the true top. The gap of 1.55 eV is HSE06's by our DFT code on r²SCAN's structure, less the 0.03 eV by which relaxing narrowed it in the crystal's own cell. These values leave out spin–orbit coupling, which narrows the ground state's gap by 0.05 eV. The step from the perfect cell's highest filled level to the valence-band top is 0.39 eV, by two HSE06 runs in our DFT code: the relaxed perfect supercell at its one k-point, and the crystal's own cell on a k-mesh, with its atoms given that part of the supercell's moves which keeps the crystal's symmetry. Having only one k-point shifts that level, usually downwards through the exact exchange, and counting the step from it cancels that error.", "A charge of −2 isn't counted, since in r²SCAN the last carrier at −2 lies on the host, and is repelled by the defect.", "With r²SCAN+rVV10, VASP also relaxed the states that are stable or nearly so in a larger supercell, of 114 atoms whose images lie 13.8 Å apart, and corrected them likewise. That changed their energies by −0.03 eV at 0, −0.17 eV at −1, −0.19 eV at −2 and −0.06 eV at −3. HSE06 wasn't run in that cell, and its energies at those charges are given the same changes. A still larger cell might move a level by up to as much again, either way.", "Not every state passed its checks in the larger supercell: at a charge of +1, a filled level lies too near an empty one there to be sure that it holds its electrons. So that cell gives no settled energy at a charge of +1. Any figure for that charge is only rough, and takes its change from the nearest states that passed, as −0.03 eV at +1.", "As the Fermi level rises through the gap, the defect's charge seems to go from 0 to −1, then −2. (0/−1) lies 0.31 eV above the valence-band top and 1.24 eV below the conduction-band bottom. (−1/−2) isn't settled, and came out 1.53 eV above the valence-band top and 0.01 eV below the conduction-band bottom. It isn't known whether the defect can turn positive.", "At a charge of 0, with one unpaired electron and 85% of the atoms' spin on four W, it has 6 S at 2.37 to 2.73 Å and 2 W at 2.88 Å, where W had 6 S at 2.40 Å, and lies 0.4 Å off the site. At a charge of −1, it has 6 S at 2.37 to 2.70 Å and 2 W at 2.89 Å, where W had 6 S at 2.40 Å, and lies 0.4 Å off the site. At a charge of −2, with one unpaired electron and 46% of the atoms' spin on two W, it has 6 S at 2.41 to 2.69 Å and 1 W at 2.94 Å, where W had 6 S at 2.40 Å, and lies 0.3 Å off the site.", "The defect's own relaxation in HSE06 gained 0.01 eV at +1, 0.01 eV at 0, 0.01 eV at −1, 0.00 eV at −2 and 0.01 eV at −3.", "At a charge of 0 the defect can capture an electron from the conduction-band bottom, which frees 1.24 eV. The atoms then move, by 0.9 amu^½ Å in mass-weighted distance, and give 0.03 eV to phonons, so the emission peaks at 1.20 eV. They relax too little within the cell for the phonons' energy to be told from noise, but by a classical estimate the band is 0.09 eV wide at half its height at 300 K. As it came, that energy is 31 meV, for a Huang–Rhys factor of 1.0, which is only for information. The two states' parabolas cross 11.6 eV up, which is the classical barrier to capture without light. Any error in HSE06's gap passes into these energies. With so little relaxation the barrier can't be told from noise either. In our one test, HSE06 put the emission of C in GaN 0.6 eV too low.", "That near the conduction-band bottom, and at so high a charge, (−1/−2) may not lie in the gap at all, given the error of the correction for the cell's size."]}, "run_times": {"this_property": ["Our DFT code, r²SCAN single point, 2 runs (6 atoms): 5 s (98 k-points) and 5 s (432 k-points) on 4 vCPUs (AMD EPYC).", "Our DFT code, r²SCAN single point with band energies, 4 runs (6 atoms): from 4 s (98 k-points, bands at 7 k-points) to 5 s (98 k-points, bands at 21 k-points) on 4 vCPUs (AMD EPYC), summing to 18 s.", "Our DFT code, HSE06 single point with band energies (6 atoms, 243 k-points, bands at 4 k-points): 33 s on 16 vCPUs (AMD EPYC).", "Our DFT code, r²SCAN DFPT Γ-point phonons, permittivity and Born charges with their ground state (6 atoms, 243 k-points, further k-points of its own for the field's response): 18 s on 16 vCPUs (AMD EPYC).", "pydefect, finite-size charge corrections, 34 runs: 2 to 4 s each on 4 vCPUs (AMD EPYC), summing to 1.9 min.", "Our DFT code, HSE06 single point of the perfect supercell for the step to the valence-band top (54 atoms, 1 k-point): 24 s on 16 vCPUs (Intel Xeon).", "Our DFT code, HSE06 single point with band edges, on the relaxed atoms, for the step to the valence-band top (6 atoms, 162 k-points): 11 s on 16 vCPUs (Intel Xeon).", "Our DFT code, HSE06 single point with band edges for the step to the valence-band top (6 atoms, 162 k-points): 6 s on 16 vCPUs (Intel Xeon).", "Its runs, timed or not, include those on the perfect crystal, and the semilocal search for the defect's structures."]}}